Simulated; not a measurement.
{"formula": "AgCuS", "space_group": "Cmcm", "property": "electronic permittivity and Born charges", "method": {"name": "HSE06 perturbation theory, with the ions held, on the structure from r²SCAN", "program": "dft", "known_error": "In our tests of HSE06 on 19 crystals without moments, the electronic permittivity was typically 2% from the measured one, and at worst 35% too low."}, "notes": ["The indices and the reflectance, at normal incidence, hold well below the gap and above the vibrations, and the polarisability is by Clausius and Mossotti's relation. A single permittivity is a mean over directions, and the single index and the reflectance follow from the mean electronic permittivity. The principal indices are listed lowest first, and the birefringence is their spread.", "Tensors have x along a and y in the plane of a and b, and a Born tensor is that of the atom at its site's listed position, with a row for each direction of the field.", "The structure's stability wasn't tested in HSE06.", "The remaining notes are on the crystal's structure and ground state.", "r²SCAN puts Cu's and Ag's filled d levels too high, so such a compound's gap is typically 0.6 to 1.1 eV too narrow, and can close."], "caution": "Some of these results are doubtful; see the notes after them.", "values": {"electronic_permittivity": 7.61, "refractive_index": 2.76, "principal_refractive_indices": [2.669, 2.78, 2.825], "birefringence": 0.156, "reflectance_below_the_gap": 0.219, "electronic_polarisability_Å3_per_formula_unit": 9.03, "electronic_permittivity_tensor": [[7.73, 0, 0], [0, 7.98, 0], [0, 0, 7.12]], "born_charges_e": [{"site": "Ag", "mean": 0.83, "tensor": [[0.52, 0, 0], [0, 0.86, 0.03], [0, 0, 1.12]]}, {"site": "Cu", "mean": 0.78, "tensor": [[1.09, 0, 0], [0, 1.2, 0], [0, 0, 0.06]]}, {"site": "S", "mean": -1.62, "tensor": [[-1.61, 0, 0], [0, -2.06, 0], [0, 0, -1.18]]}]}, "structure": {"cell": {"a": 3.93, "b": 6.766, "c": 8.273}, "sites": [["Ag", "4a", 0, 0, 0], ["Cu", "4c", 0, 0.4709, 0.25], ["S", "4c", 0, 0.8071, 0.25]], "relaxed_in": "r²SCAN", "starting_structure": "a measured one from the Crystallography Open Database"}, "ground_state": {"method": "r²SCAN", "program": "dft", "energy_above_hull_meV_per_atom": 17, "magnetic_order": "none"}, "notes_on_the_results": {"notes": ["Where the gap without exact exchange is narrow or closed, as it is here, HSE06's electronic permittivity can be far off."]}, "run_times": {"this_property": ["HSE06 single point (6 atoms, 108 k-points): 14 s on 16 vCPUs (AMD EPYC).", "HSE06 DFPT permittivity and Born charges with their ground state (6 atoms, 108 k-points, 864-point k-mesh for the field's response in a reduced basis, 1,176-point k-mesh for the sum of the electric susceptibility, 18-point k-mesh for the exact exchange in that response): 13 min on 16 vCPUs (AMD EPYC).", "Together these used 3.5 vCPU-hours."]}}